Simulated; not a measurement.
{"formula": "Na2FeO4", "space_group": "Cmcm", "property": "altermagnetism and spin splitting", "method": {"name": "r²SCAN+U (U = 2.5 eV on Fe)", "program": "dft", "known_error": "Its classing of a given order agreed with a second analysis for all 137 antiferromagnets in our tests, so it is as sure as the calculated order and structure."}, "notes": ["The remaining notes are on the crystal's structure and ground state.", "In our tests on oxides, the gap in r²SCAN with a U missed measured ones by 0.5 eV on average, and was about as often too wide as too narrow.", "r²SCAN+U can choose the wrong magnetic order, or give one to a crystal that really has none."], "structure": {"cell": {"a": 5.76, "b": 9.134, "c": 7.121}, "sites": [["Na", "4a", 0, 0, 0], ["Na", "4c", 0, 0.315, 0.25], ["Fe", "4c", 0, 0.6465, 0.25], ["O", "8f", 0, 0.2498, 0.564], ["O", "8g", 0.2325, 0.5408, 0.25]], "relaxed_in": "r²SCAN+U (U = 2.5 eV on Fe)", "starting_structure": "a calculated one from the Materials Project"}, "values": {"is_altermagnet": false, "largest_spin_moment_within_a_sphere_μB": 1.4}, "ground_state": {"method": "r²SCAN+U", "program": "dft", "energy_above_hull_meV_per_atom": 127, "magnetic_order": "antiferromagnetic"}, "notes_on_the_results": {"notes": ["In the calculated order, spins are opposed in all of the Fe–Fe pairs at 4.45 Å and in all at 4.95 Å. The real crystal's pattern can be another.", "It isn't an altermagnet, since an inversion takes one spin's atoms to the other's, which makes the two spins' bands the same at every k-point. None of the orders that were searched is one."]}}